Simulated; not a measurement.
{"material": "amorphous Ti₅₄Nb₄₀Hf₆ oxide", "nominal_atomic_percent": {"Hf": 1.88, "Nb": 12.5, "O": 68.75, "Ti": 16.88}, "how_its_cells_were_made": "The learned potential PET-MAD-S 1.6 cooled 6 melts of about 99 atoms (starting temperature 3300 to 4100 K) at 72 to 89 K/ps, with its pressure corrected to DFT's, to 45% of their starting temperature, and then to 300 K in a few ps. VASP, in r²SCAN+rVV10 without spin, then relaxed each glass's atoms and volume at 0 K. Springs kept the hot anions from pairing. So fast a quench leaves more disorder than a real glass has, and the composition may really crystallise or unmix.", "cell": "Number 5 of 6. One cell's values scatter about the glass's.", "atoms_in_the_cell": {"Hf": 2, "Nb": 12, "O": 68, "Ti": 17}, "structure": {"method": "A learned potential's quench, last relaxed in r²SCAN+rVV10 by our DFT code.", "cubic_cell_side_angstrom": 10.685, "positions_angstrom": {"Hf": [[5.03, 1.03, 8.4], [5.42, 6.36, 4.25]], "Nb": [[8.39, 8.02, 5.38], [8.39, 0.97, 1.63], [2.5, 6.69, 6.23], [5.77, 2.62, 5.55], [7.65, 5.89, 8.24], [2.38, 3.63, 0.18], [4.66, 9.77, 0.35], [4.58, 1.96, 2.55], [6.84, 3.45, 0.16], [3.93, 5.65, 8.75], [0.23, 4.58, 8.01], [10.09, 4.38, 2.23]], "O": [[4.14, 2.51, 6.63], [3.95, 6.21, 2.75], [10.04, 8.79, 6.43], [3.36, 10.68, 4.9], [6.13, 4.58, 4.97], [2.08, 8.68, 6.49], [6.05, 2.29, 9.71], [3.76, 3.9, 9.59], [8.59, 2.7, 0.8], [6.42, 1.77, 7.1], [1.66, 1.96, 10.58], [7.71, 2.58, 5.03], [7.71, 4.47, 9.59], [1.31, 9.92, 3.44], [5.78, 4.96, 0.67], [3.84, 3.16, 1.4], [1.53, 3.17, 6.96], [6.53, 7.98, 4.93], [9.66, 5.88, 8.69], [3.53, 8.7, 1.56], [5.74, 0.94, 4.57], [1.3, 9.73, 0.63], [7.53, 9.97, 5.65], [0.74, 7.46, 9.91], [9.28, 0.97, 6.76], [7.93, 4.74, 6.85], [8.57, 6.29, 4.8], [7.58, 10.43, 0.55], [7.95, 7.32, 9.79], [3.52, 6.49, 10.61], [10.04, 2.99, 7.87], [10.12, 0.27, 1.89], [2.98, 0.66, 8.18], [7.94, 7.42, 7.11], [0.31, 2.69, 2.27], [5.71, 6.06, 8.44], [9.49, 8.37, 0.91], [1.33, 4.62, 9.51], [2.86, 7.06, 8.16], [1.66, 7.46, 4.5], [6.42, 6.75, 2.54], [4.06, 0.79, 10.4], [2.74, 1.05, 2.6], [5.88, 10.05, 9.3], [3.18, 9.21, 9.84], [0.82, 5.79, 6.68], [0.96, 0.17, 6.23], [4.58, 8.83, 3.94], [4.26, 6.98, 5.73], [2.57, 5.11, 4.69], [5.84, 8.22, 0.31], [10.08, 1.16, 4.44], [4.25, 2.95, 4.14], [6.34, 2.22, 1.87], [0.2, 5.5, 3.44], [9.84, 8.66, 3.97], [0.57, 10.63, 8.89], [8.47, 4.22, 3.07], [8.64, 9.73, 8.75], [7.86, 0.42, 3.28], [3.39, 4.92, 7.06], [4.88, 10.67, 2.12], [9.99, 3.7, 5.37], [1.73, 4.79, 1.56], [9.74, 5.45, 0.73], [1.6, 2.34, 4.69], [4.83, 10.09, 6.86], [1.31, 7.5, 1.9]], "Ti": [[9.74, 6.93, 10.4], [0.08, 2.19, 6.14], [10.01, 10.24, 7.63], [2.78, 10.37, 6.58], [1.96, 6.05, 3.05], [5.21, 6.6, 1.28], [7.41, 9.13, 9.9], [5.57, 9.81, 5.23], [0.93, 1.34, 3.28], [0.11, 9.11, 1.9], [8.32, 0.85, 5.03], [3.33, 9.87, 3.13], [2.81, 3.5, 5.67], [2.21, 7.87, 0.17], [8.38, 4.41, 5.0], [0.67, 9.01, 5.01], [2.03, 0.24, 9.88]]}}, "density": {"method": "The volume that VASP's r²SCAN+rVV10 gave after the learned potential's quench.", "known_error": "It was 4% from the measured density (root mean square) in 45 oxide glasses and dense films.", "g_per_cm3": 4.59}, "thermal_conductivity": {"method": "Calculated by the harmonic theory of Allen and Feldman, in r²SCAN+rVV10 without spin, by our plane-wave PAW DFT code. That relaxed the cell's atoms again at its volume, to 0.003 eV/Å, and found its force constants by perturbation theory, at 500 eV and Γ. They were interpolated to 4×4×4 wavevectors, with the long-ranged forces of the Born charges. A mode's diffusivity sums its couplings to the others by the heat flux, and we gave that sum's delta function a Gaussian's standard deviation of 1.2 meV, which is four spacings of the lower half of the modes. The modes have Bose–Einstein statistics, and the structure is frozen at every temperature. Anharmonicity, the long free paths of sound waves, any electrons' heat and a film's interfaces are left out.", "known_error": "It usually reads low, and it failed its check on films. For about 55 bulk oxide glasses at room temperature, it gave a median 0.8 of the measured value, and 0.65 to 1.1 for eight in ten. About a quarter of those were measured as diffusivities, which we multiplied by our own heat capacities. For 19 oxide and nitride films the median was 0.8 too, but that range was 0.5 to 1.6, and it predicted the changes between one laboratory's films no better than assuming none. In–Zn and In–Ga–Zn oxides read 0.45 to 0.75, and no oxide of Hf or Zr could be checked. Other temperatures are nearly unchecked, and the cold values can be much lower still, as Si₃N₄'s was at 100 K.", "cautions": ["Some of these results are doubtful; see the notes after them."], "at_300_k_w_per_m_k": 1.03, "along_x_y_and_z_at_300_k_w_per_m_k": [1.04, 1.06, 1.01], "by_temperature_w_per_m_k": {"100 K": 0.502, "150 K": 0.706, "200 K": 0.853, "250 K": 0.957, "300 K": 1.03, "400 K": 1.13, "500 K": 1.18, "600 K": 1.22}, "notes_on_the_results": {"cautions": ["In this cell, some interpolated modes away from Γ are imaginary, and are left out."]}}, "dielectric_response": {"method": "Perturbation theory in r²SCAN+rVV10 by our DFT code, on a shifted 2×2×2 mesh, with the ions' part from the harmonic modes at Γ. One soft mode can dominate that part in a cell.", "known_error": "These weren't themselves checked against measurements. In 356 oxide cells both constants were a median 2% above those of a method in VASP, whose static constant erred by about 25% against measured oxides. That one was 1.6 to 1.8 times too high for five of nine films with much La or Zr, and only 0.4 to 0.6 of the four highest measured constants, those of Nb₂O₅, SrTa₂O₆, LaLuO₃ and a bismuth borate.", "electronic_dielectric_constant": 5.28, "static_dielectric_constant": 54.4, "mean_born_charges_e": {"Hf": 5.71, "Nb": 6.34, "O": -2.65, "Ti": 5.43}}, "run_times": ["r²SCAN+rVV10 relaxation, perturbation theory with a field and Allen–Feldman sums in our DFT code (99 atoms): 620 s on 16 vCPUs (AMD EPYC)."]}